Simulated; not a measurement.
{"material": "Pb(111) on TiN(001) (rock salt structure)", "family": "metal films on conducting carbides and nitrides", "design": {"metal": "Pb(111)", "substrate": "TiN(001)"}, "interface": "Pb(111) on TiN(001) (rock salt structure)", "metal_structure": "fcc", "model": "A clean film on a clean face, at 0 K. It is strained to a common cell with at least six of its atoms to a layer, and never to a smaller one or a multiple of that, even where the two lattices match, so it usually meets the face at many different sites. The work of adhesion is the work to part them, or twice the metal's surface energy if that is less. The contact angle follows from it by the Young–Dupré equation.", "method": "r²SCAN+rVV10 with PAW, in the DFT code. The learned potential PET-MAD searched for the face's reconstruction and the film's placing, and DFT relaxed the lowest that it found, with the ceramic's lower half held and the film's outer layers rigid. There is no dipole correction. Each material's crystal, the ceramic's surface energy and the metal's were calculated once beforehand, and aren't among this design's timed runs. The crystals are from the DFT code, and a surface energy whose method isn't given above is from the DFT code.", "check_against_measurements": {"summary": "The work of adhesion was compared with published wetting, mostly read at second hand (Samsonov 1980, Xiao 1996, Nicholas 1998, Frage 2002, and others). Nearly all is of liquid drops, whose works were divided by 0.78, the median ratio of the liquids' measured tensions to the calculated surface energies. Only six pairs on these crystals were scored, too few for a verdict. Changes between Ag, Cu, Co and Ni on TiN were 0.89 J/m² off, against 1.68 for predicting none. The one change of substrate was 2.7 J/m² off, against a single doubtful angle for Co on ZrN, so the least change is supported only for a change of metal. On TiN and TiC, Ag, Cu, Co and Sn came out 0.5 to 1.2 J/m² too high. Pairs that reacted in the laboratory or were disputed were left out, though some are allowed here, such as Co on TiC. The angle was not scored, and the height is unchecked. Those six are all on the rock salt structure. Two that were found later, Cu on Mo₂C and Ag on Ti₂SnC, were missed by 0.1 and 0.2 J/m². The second was calculated to wet fully, so its value is just twice silver's surface energy. The other structures are unchecked, as are films of Sb, Bi and compounds.", "properties": {"work of adhesion": {"bar": "missed, with an error in a change of 1.30 J/m² where at most 0.45 was allowed, on 4 independent changes where 8 were needed", "least_change_taken_as_resolved": "1.5 J/m²"}}}, "work_of_adhesion_J_per_m2": 0.93, "work_to_part_J_per_m2": 0.94, "work_to_part_before_sides_relax_J_per_m2": 1.06, "work_to_part_by_PET_MAD_J_per_m2": 0.42, "given_back_as_sides_relax_J_per_m2": {"film": 0.01, "ceramic": 0.11}, "contact_angle_degrees": 0, "metal_surface_energy_J_per_m2": 0.47, "ceramic_surface_energy_mean_of_both_faces_J_per_m2": 1.86, "first_layer_above_highest_ceramic_atom_angstrom": 3.03, "first_layer_to_nearest_ceramic_atom": {"Pb–Ti": {"least_angstrom": 3.13, "mean_angstrom": 3.2, "film_atoms": 7, "film_atoms_near_the_least": 7, "near_means_within_angstrom": 0.35}, "Pb–N": {"least_angstrom": 3.24, "mean_angstrom": 3.39, "film_atoms": 7, "film_atoms_near_the_least": 7, "near_means_within_angstrom": 0.35}}, "in_the_top_angstrom_of_a_cell_of_the_bare_face": "1 N and 1 Ti", "area_angstrom2": 71.4, "film_principal_strains": [-0.0152, -0.0253], "angle_as_laid_between_film_shortest_in_plane_bond_and_face_shortest_repeat_degrees": 0.0, "k_mesh": [4, 2, 1], "structure_relaxed_by_PET_MAD": {"cell_angstrom": [[-5.975, 0.0, 0.0], [-2.988, -11.951, 0.0], [0.0, 0.0, 29.442]], "elements": ["Ti", "Ti", "Ti", "Ti", "Ti", "Ti", "Ti", "Ti", "N", "N", "N", "N", "N", "N", "N", "N", "Ti", "Ti", "Ti", "Ti", "Ti", "Ti", "Ti", "Ti", "N", "N", "N", "N", "N", "N", "N", "N", "Ti", "Ti", "Ti", "Ti", "Ti", "Ti", "Ti", "Ti", "N", "N", "N", "N", "N", "N", "N", "N", "Ti", "Ti", "Ti", "Ti", "Ti", "Ti", "Ti", "Ti", "N", "N", "N", "N", "N", "N", "N", "N", "Pb", "Pb", "Pb", "Pb", "Pb", "Pb", "Pb", "Pb", "Pb", "Pb", "Pb", "Pb", "Pb", "Pb", "Pb", "Pb", "Pb", "Pb", "Pb", "Pb", "Pb", "Pb", "Pb", "Pb", "Pb", "Pb", "Pb", "Pb"], "positions_angstrom": [[-4.482, -7.47, 5.66], [-4.482, -4.482, 5.66], [-4.482, -1.494, 5.66], [-7.469, -7.47, 5.66], [-1.494, -4.482, 5.66], [-1.494, -1.494, 5.66], [-4.482, -10.457, 5.66], [-7.469, -10.457, 5.66], [-5.976, -5.976, 5.5], [-5.976, -2.988, 5.5], [-0.0, -0.0, 5.5], [-2.988, -5.976, 5.5], [-2.988, -2.988, 5.5], [-2.988, -0.0, 5.5], [-5.976, -8.963, 5.5], [-2.988, -8.963, 5.5], [-5.975, -8.963, 7.657], [-5.975, -5.975, 7.657], [-5.975, -2.988, 7.657], [-2.988, -8.963, 7.657], [-2.988, -5.975, 7.657], [-2.988, -2.988, 7.657], [-2.988, 0.0, 7.657], [0.0, 0.0, 7.657], [-4.482, -7.469, 7.657], [-4.482, -4.482, 7.657], [-4.482, -1.494, 7.657], [-7.469, -7.469, 7.657], [-1.494, -4.482, 7.657], [-1.494, -1.494, 7.657], [-4.482, -10.457, 7.657], [-7.469, -10.457, 7.657], [-4.479, -7.467, 9.757], [-4.481, -4.48, 9.758], [-4.481, -1.492, 9.758], [-7.466, -7.467, 9.757], [-1.489, -4.48, 9.756], [-1.488, -1.492, 9.756], [-4.477, -10.454, 9.756], [-7.468, -10.454, 9.758], [-5.97, -5.976, 9.803], [-5.97, -2.988, 9.802], [0.005, 0.001, 9.802], [-2.983, -5.974, 9.806], [-2.982, -2.988, 9.806], [-2.982, 0.001, 9.805], [-5.97, -8.963, 9.806], [-2.983, -8.962, 9.804], [-5.974, -8.956, 11.82], [-5.973, -5.968, 11.82], [-5.972, -2.984, 11.818], [-2.985, -8.969, 11.82], [-2.986, -5.981, 11.82], [-2.985, -2.99, 11.814], [-2.985, 0.004, 11.813], [0.003, -0.003, 11.818], [-4.476, -7.47, 11.905], [-4.477, -4.481, 11.904], [-4.477, -1.492, 11.905], [-7.464, -7.466, 11.906], [-1.487, -4.478, 11.913], [-1.486, -1.492, 11.913], [-4.474, -10.457, 11.912], [-7.465, -10.454, 11.904], [-2.676, -4.925, 15.078], [-5.686, -3.184, 15.098], [-2.678, -1.491, 15.123], [-2.69, -8.346, 15.061], [-5.678, -6.587, 15.06], [-8.674, -11.751, 15.099], [-5.66, -10.007, 15.076], [-4.597, -4.932, 17.908], [-1.61, -3.223, 17.998], [-4.598, -1.513, 17.931], [-4.596, -8.344, 17.942], [-7.585, -6.634, 17.939], [-4.597, -11.754, 18.001], [-7.585, -10.044, 17.904], [-6.435, -4.867, 21.081], [-3.448, -3.159, 21.081], [-0.46, -1.452, 21.081], [-6.435, -8.281, 21.081], [-3.448, -6.574, 21.081], [-6.435, -11.696, 21.081], [-3.448, -9.988, 21.081], [-2.452, -4.867, 23.942], [-5.44, -3.159, 23.942], [-2.452, -1.452, 23.942], [-2.452, -8.281, 23.942], [-5.44, -6.574, 23.942], [-8.427, -11.696, 23.942], [-5.44, -9.988, 23.942]]}, "structure_relaxed_by_DFT": {"cell_angstrom": [[-5.975, 0.0, 0.0], [-2.988, -11.951, 0.0], [0.0, 0.0, 29.442]], "elements": ["Ti", "Ti", "Ti", "Ti", "Ti", "Ti", "Ti", "Ti", "N", "N", "N", "N", "N", "N", "N", "N", "Ti", "Ti", "Ti", "Ti", "Ti", "Ti", "Ti", "Ti", "N", "N", "N", "N", "N", "N", "N", "N", "Ti", "Ti", "Ti", "Ti", "Ti", "Ti", "Ti", "Ti", "N", "N", "N", "N", "N", "N", "N", "N", "Ti", "Ti", "Ti", "Ti", "Ti", "Ti", "Ti", "Ti", "N", "N", "N", "N", "N", "N", "N", "N", "Pb", "Pb", "Pb", "Pb", "Pb", "Pb", "Pb", "Pb", "Pb", "Pb", "Pb", "Pb", "Pb", "Pb", "Pb", "Pb", "Pb", "Pb", "Pb", "Pb", "Pb", "Pb", "Pb", "Pb", "Pb", "Pb", "Pb", "Pb"], "positions_angstrom": [[-4.482, -7.47, 5.66], [-4.482, -4.482, 5.66], [-4.482, -1.494, 5.66], [-7.469, -7.47, 5.66], [-1.494, -4.482, 5.66], [-1.494, -1.494, 5.66], [-4.482, -10.457, 5.66], [-7.469, -10.457, 5.66], [-5.976, -5.976, 5.5], [-5.976, -2.988, 5.5], [-0.0, -0.0, 5.5], [-2.988, -5.976, 5.5], [-2.988, -2.988, 5.5], [-2.988, -0.0, 5.5], [-5.976, -8.963, 5.5], [-2.988, -8.963, 5.5], [-5.975, -8.963, 7.657], [-5.975, -5.975, 7.657], [-5.975, -2.988, 7.657], [-2.988, -8.963, 7.657], [-2.988, -5.975, 7.657], [-2.988, -2.988, 7.657], [-2.988, 0.0, 7.657], [0.0, 0.0, 7.657], [-4.482, -7.469, 7.657], [-4.482, -4.482, 7.657], [-4.482, -1.494, 7.657], [-7.469, -7.469, 7.657], [-1.494, -4.482, 7.657], [-1.494, -1.494, 7.657], [-4.482, -10.457, 7.657], [-7.469, -10.457, 7.657], [-4.481, -7.47, 9.76], [-4.481, -4.482, 9.76], [-4.48, -1.494, 9.76], [-7.468, -7.468, 9.761], [-1.493, -4.481, 9.761], [-1.493, -1.493, 9.762], [-4.481, -10.457, 9.761], [-7.468, -10.456, 9.761], [-5.975, -5.976, 9.799], [-5.974, -2.988, 9.797], [0.001, 0.0, 9.797], [-2.986, -5.974, 9.803], [-2.986, -2.987, 9.805], [-2.986, -0.0, 9.805], [-5.974, -8.964, 9.803], [-2.986, -8.962, 9.799], [-5.974, -8.96, 11.835], [-5.972, -5.973, 11.831], [-5.971, -2.987, 11.828], [-2.986, -8.964, 11.831], [-2.988, -5.978, 11.833], [-2.989, -2.99, 11.836], [-2.989, 0.001, 11.837], [0.004, -0.0, 11.828], [-4.477, -7.472, 11.876], [-4.481, -4.483, 11.875], [-4.483, -1.495, 11.875], [-7.465, -7.466, 11.876], [-1.485, -4.478, 11.876], [-1.483, -1.494, 11.876], [-4.472, -10.459, 11.876], [-7.469, -10.456, 11.875], [-2.732, -4.922, 14.88], [-5.744, -3.193, 14.946], [-2.73, -1.491, 14.863], [-2.739, -8.345, 14.916], [-5.734, -6.596, 14.921], [-8.727, -11.748, 14.944], [-5.722, -10.014, 14.882], [-4.654, -4.844, 17.619], [-1.695, -3.13, 17.687], [-4.651, -1.428, 17.608], [-4.668, -8.258, 17.648], [-7.656, -6.544, 17.662], [-4.682, -11.67, 17.681], [-7.643, -9.96, 17.625], [-6.616, -4.91, 20.664], [-3.629, -3.203, 20.664], [-0.641, -1.495, 20.664], [-6.616, -8.324, 20.664], [-3.629, -6.617, 20.664], [-6.616, -11.739, 20.664], [-3.629, -10.032, 20.664], [-2.633, -4.91, 23.525], [-5.62, -3.203, 23.525], [-2.633, -1.495, 23.525], [-2.633, -8.324, 23.525], [-5.62, -6.617, 23.525], [-8.608, -11.739, 23.525], [-5.62, -10.032, 23.525]]}, "work_of_adhesion_is_capped": "The calculated work to part is larger than the metal's own work of cohesion, so the work of adhesion is the latter. The work to part is the interface's, and a margin of under about 0.1 J/m² doesn't settle which would break first.", "run_times": ["search of a film's placings with PET-MAD (92 atoms): 67 s on 16 vCPUs (AMD EPYC).", "r²SCAN+rVV10 relaxation of a slab, 5 runs (28 to 92 atoms): 28 to 151 s each on 16 vCPUs (AMD EPYC).", "r²SCAN+rVV10 relaxation of a joined cell (92 atoms): 305 s on 16 vCPUs (Intel Xeon).", "r²SCAN+rVV10 relaxation of a bare slab, 2 runs (64 atoms): 164 to 225 s each on 16 vCPUs (Intel Xeon).", "r²SCAN+rVV10 relaxation of a bare film in the DFT code, 2 runs (28 atoms): 46 to 295 s each on 16 vCPUs (AMD EPYC, Intel Xeon)."]}